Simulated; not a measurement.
{"material": "amorphous Fe₇₀B₁₇Si₁₃", "nominal_atomic_percent": {"B": 17.0, "Fe": 70.0, "Si": 13.0}, "how_its_cells_were_made": "The learned potential PET-OMat-S 1.0 cooled 4 melts of about 100 atoms (starting temperature 2300 to 2500 K) at 64 to 69 K/ps, with its pressure corrected to DFT's, to 45% of their starting temperature, and then to 300 K in a few ps. VASP, in r²SCAN at one k-point, with collinear spin from a ferromagnetic start, then relaxed each glass's atoms and volume at 0 K. So fast a quench leaves more disorder than a real glass has, and the composition may really crystallise or unmix.", "cell": "Number 3 of 4. One cell's values scatter about the glass's.", "atoms_in_the_cell": {"B": 16, "Fe": 68, "Si": 13}, "structure": {"method": "A learned potential's quench, relaxed in r²SCAN by VASP.", "cubic_cell_side_angstrom": 10.138, "positions_angstrom": {"B": [[1.93, 5.06, 9.47], [0.15, 2.38, 8.62], [3.48, 2.8, 7.48], [6.44, 9.85, 2.84], [0.06, 8.71, 2.82], [1.19, 1.83, 3.66], [8.14, 3.85, 0.44], [5.46, 0.62, 9.98], [3.93, 5.94, 6.3], [2.44, 7.95, 4.38], [4.52, 3.27, 3.04], [9.78, 5.9, 1.82], [3.25, 10.13, 2.13], [6.48, 3.22, 7.8], [0.01, 2.45, 2.51], [6.3, 3.94, 6.02]], "Fe": [[5.23, 8.85, 9.08], [5.94, 3.94, 1.5], [3.3, 6.44, 8.64], [6.6, 8.01, 7.06], [2.13, 2.9, 9.32], [5.33, 1.43, 2.02], [0.1, 8.85, 7.12], [8.61, 6.7, 8.8], [2.32, 4.65, 7.2], [5.21, 6.48, 0.71], [4.53, 9.67, 3.78], [3.51, 7.74, 2.62], [1.59, 1.69, 7.25], [6.37, 7.68, 2.56], [4.84, 4.5, 7.45], [3.33, 1.66, 3.53], [9.75, 0.31, 1.6], [9.91, 3.61, 6.87], [3.74, 0.6, 7.98], [7.87, 5.84, 0.99], [6.78, 8.48, 4.7], [0.39, 8.12, 4.86], [3.4, 0.5, 0.14], [0.76, 6.49, 8.11], [0.22, 5.82, 5.85], [6.02, 5.86, 5.31], [3.04, 5.69, 1.35], [4.87, 2.48, 9.18], [8.73, 4.07, 2.42], [4.1, 3.85, 5.19], [6.63, 4.55, 9.41], [1.07, 0.64, 9.45], [7.91, 1.79, 2.51], [9.74, 2.55, 0.52], [8.29, 2.95, 8.62], [5.33, 2.18, 6.52], [8.29, 4.62, 4.96], [6.64, 0.84, 8.17], [1.0, 4.31, 1.29], [7.31, 9.93, 0.92], [5.05, 9.2, 1.32], [2.43, 3.81, 3.11], [5.27, 9.97, 6.16], [1.51, 9.08, 1.17], [1.17, 7.01, 2.74], [9.11, 7.93, 1.3], [9.34, 2.35, 4.49], [6.36, 3.31, 4.0], [1.63, 3.23, 5.3], [7.59, 5.09, 7.26], [6.94, 2.1, 0.25], [8.79, 6.88, 3.54], [1.01, 6.68, 0.34], [4.6, 5.44, 3.21], [7.72, 2.43, 6.23], [10.06, 4.51, 9.21], [9.38, 1.04, 7.25], [2.21, 8.79, 8.53], [1.74, 9.73, 3.5], [8.06, 9.02, 8.55], [3.58, 3.02, 1.18], [1.75, 1.59, 1.63], [6.58, 0.98, 4.46], [2.58, 9.46, 5.87], [2.24, 7.18, 6.38], [4.44, 7.58, 4.96], [2.5, 5.77, 4.49], [8.44, 9.57, 3.45]], "Si": [[3.36, 1.46, 5.73], [7.84, 9.93, 6.18], [0.61, 0.6, 5.38], [3.34, 7.95, 0.27], [6.99, 7.8, 0.13], [6.93, 5.45, 3.12], [0.04, 8.57, 9.46], [5.71, 6.44, 8.45], [8.41, 7.07, 6.0], [4.14, 8.2, 7.18], [4.17, 4.6, 9.71], [0.33, 4.86, 3.73], [8.79, 0.82, 9.51]]}}, "density": {"method": "The volume that VASP's r²SCAN gave after the learned potential's quench.", "known_error": "Against 31 measured amorphous metals it was 3% high on average, and its root-mean-square error in a change was 9%.", "g_per_cm3": 6.91}}